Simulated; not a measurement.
{"formula": "LaMn4Ga8", "space_group": "I4/mmm", "property": "altermagnetism and spin splitting", "method": {"name": "r²SCAN", "program": "dft", "known_error": "Its classing of a given order agreed with a second analysis for all 137 antiferromagnets in our tests, so it is as sure as the calculated order and structure."}, "notes": ["In the calculated order, spins are opposed in half of the Mn–Mn pairs at 2.65 Å. The real crystal's pattern can be another.", "The remaining notes are on the crystal's structure and ground state.", "A non-collinear magnetic order, of which none was calculated, may be lower.", "r²SCAN can give a metal moments that are too large, or that the real one lacks, and can choose the wrong order."], "caution": "The crystal's structure or ground state is in some doubt; see the notes after the results.", "structure": {"cell": {"a": 9.013, "c": 5.306}, "sites": [["La", "2a", 0, 0, 0], ["Mn", "8f", 0.25, 0.25, 0.25], ["Ga", "8i", 0.3448, 0, 0], ["Ga", "8j", 0.264, 0.5, 0]], "relaxed_in": "r²SCAN", "starting_structure": "a calculated one from the Alexandria database"}, "values": {"is_altermagnet": false, "largest_spin_moment_within_a_sphere_μB": 3.42, "best_other_order_less_best_altermagnet_meV_per_magnetic_atom": -31}, "ground_state": {"method": "r²SCAN", "program": "dft", "energy_above_hull_meV_per_atom": 63, "magnetic_order": "antiferromagnetic"}, "notes_on_the_results": {"notes": ["It isn't an altermagnet, since a translation takes one spin's atoms to the other's, which makes the two spins' bands the same at every k-point. Of the orders that were searched, the best altermagnet lies 31 meV per Mn higher.", "The remaining notes are on the crystal's structure and ground state.", "In its magnetic order, a distortion strains the crystal by up to 0.4% and shifts atoms by up to 0.04 Å, which is averaged out in the structure that is given."]}}